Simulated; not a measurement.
{"formula": "CuGePS", "space_group": "R3m", "property": "lattice thermal conductivity", "of": {"temperature_K": 300}, "method": {"name": "the phonons' Boltzmann equation with three-phonon, four-phonon and isotope scattering but none by electrons, and wave-like tunnelling between branches, on forces from r²SCAN", "program": "The DFT code, phono3py 4.13 and FourPhonon 1.3, with our own scripts for the force constants", "known_error": "In our test of r²SCAN near 300 K on 44 crystals that are bonded in three dimensions, it lay typically 13% above single crystals' measured values and 50% above polycrystals', and one in ten was off by a factor of 2. None of those was a metal or a magnet, or held hydrogen."}, "notes": ["The crystal is taken as perfectly ordered, and any mixing of its elements on one kind of site, as in a solid solution, would usually lower the conductivity, and greatly if their masses differ widely.", "The conductivity is a mean over directions, for the perfect lattice as it is at 0 K, whether or not that survives to this temperature.", "The force constants were fitted to the forces in 150 randomly displaced supercells, without the long-range forces of Born charges, which need a gap.", "In r²SCAN the crystal has no gap, or one of under 0.1 eV. Heat that electrons carry, which is most of a good metal's, is left out, and so is their scattering of phonons. In our test, InAs, InSb and black phosphorus, whose calculated gaps are under 0.1 eV, came within 13% of their measured conductivities. Cu, TiC and θ-TaN came within 15% of the lattice's part in published calculations that have that scattering, but W was 4 times as high. Al was about 2 to 3.5 times as high as published even without it. TiN, HfN, TaC and NbC, which were checked for their high values, were 4 to 9 times as high as published lattice parts.", "The strongest bonds set the cubic forces' share, which says little of a loosely held atom.", "The carriers' medians are weighted by the heat that each mode carries, and that of the free path needn't be the product of the other two. These medians follow whichever modes still carry the heat, so more scattering can raise them.", "Branches are counted from the lowest at each wavevector.", "The phonons' mesh has 3,249 wavevectors, and a listed mode's share of the heat is that of all its equivalent wavevectors together. The modes nearest Γ also stand for the longer waves that the mesh misses, so their shares, and those of the lowest frequencies, depend on the mesh.", "The grains' walls are taken to scatter every phonon. The values by axis within one grain have the bulk crystal's tunnelling.", "The heat capacity and the diffusivity too are the vibrations' alone.", "The supercells' electrons are smeared by 0.2 eV, which weakens any anomaly that comes from the Fermi surface.", "Wavevectors q are in the reciprocal axes of the conventional cell.", "The remaining notes are on the crystal's structure and ground state.", "r²SCAN puts Cu's and Ag's filled d levels too high, so such a compound's gap is typically 0.6 to 1.1 eV too narrow, and can close."], "values": {"conductivity_W_per_m_K": 19, "conductivity_by_axis_W_per_m_K": {"a": 20, "b": 20, "c": 17}, "isotopically_pure_conductivity_W_per_m_K": 19, "conductivity_in_100_nm_grains_W_per_m_K": 8.0, "conductivity_by_axis_within_one_100_nm_grain_W_per_m_K": {"a": 8.8, "b": 8.8, "c": 6.2}, "frequency_below_which_heat_is_carried_in_100_nm_grains_cm-1": {"50%": 81, "90%": 138}, "percent_of_heat_by_the_lowest_three_branches_in_100_nm_grains": 68, "lattice_thermal_diffusivity_mm2_per_s": 9.5, "isochoric_heat_capacity_MJ_per_m3_K": 1.97, "heat_carriers": {"median_free_path_nm": 180, "median_speed_km_per_s": 2.9, "median_lifetime_ps": 49, "percent_of_heat_capacity_that_carries_half_the_heat": 0.82}, "frequency_below_which_heat_is_carried_cm-1": {"50%": 53, "90%": 115}, "percent_of_heat_by_frequency_cm-1": {"0 to 20": 13, "20 to 40": 23, "40 to 60": 19, "60 to 80": 19, "80 to 100": 11, "100 to 120": 7, "120 to 140": 5, "over 140": 4}, "percent_of_heat_by_branch": {"1": 30, "2": 34, "3": 20, "4": 8, "5": 6, "6": 1, "7 to 12": 2}, "modes_that_carry_the_most_heat": [{"branch": 1, "at": "q = (1/19, 0, 0)", "equivalent_wavevectors": 6, "frequency_cm-1": 16, "speed_km_per_s": 3.0, "lifetime_ps": 640, "percent_of_heat": 5.4}, {"branch": 2, "at": "q = (1/19, 0, 0)", "equivalent_wavevectors": 6, "frequency_cm-1": 17, "speed_km_per_s": 3.2, "lifetime_ps": 470, "percent_of_heat": 4.4}, {"branch": 3, "at": "q = (1/19, 0, 0)", "equivalent_wavevectors": 6, "frequency_cm-1": 31, "speed_km_per_s": 5.8, "lifetime_ps": 130, "percent_of_heat": 4.0}, {"branch": 1, "at": "q = (1/19, 0, 1/3)", "equivalent_wavevectors": 6, "frequency_cm-1": 28, "speed_km_per_s": 3.5, "lifetime_ps": 230, "percent_of_heat": 2.6}, {"branch": 2, "at": "q = (0, 1/19, 1/3)", "equivalent_wavevectors": 6, "frequency_cm-1": 29, "speed_km_per_s": 3.6, "lifetime_ps": 180, "percent_of_heat": 2.1}, {"branch": 3, "at": "q = (1/19, 1/19, 1/3)", "equivalent_wavevectors": 12, "frequency_cm-1": 62, "speed_km_per_s": 5.2, "lifetime_ps": 48, "percent_of_heat": 1.9}, {"branch": 3, "at": "q = (0, 1/19, 1/3)", "equivalent_wavevectors": 6, "frequency_cm-1": 47, "speed_km_per_s": 5.6, "lifetime_ps": 63, "percent_of_heat": 1.8}, {"branch": 3, "at": "q = (1/19, 0, 1/3)", "equivalent_wavevectors": 6, "frequency_cm-1": 44, "speed_km_per_s": 5.5, "lifetime_ps": 64, "percent_of_heat": 1.7}], "heat_capacity_weighted_anharmonic_linewidth_percent_of_frequency": 1.2, "cubic_forces_at_classical_thermal_displacements_percent_of_harmonic": 17, "four_phonon_percent_of_heat_carrying_phonons_scattering": 12, "tunnelling_percent_of_conductivity": 0}, "structure": {"cell": {"a": 3.747, "c": 18.463}, "sites": [["Cu", "3a", 0, 0, 0], ["Ge", "3a", 0, 0, 0.4928], ["P", "3a", 0, 0, 0.8798], ["S", "3a", 0, 0, 0.3731]], "relaxed_in": "r²SCAN", "starting_structure": "a calculated one, made by putting other elements into a structure from the Materials Project or the Crystallography Open Database and relaxing it with the learned potential PET-OMat"}, "ground_state": {"method": "r²SCAN", "program": "dft", "energy_above_hull_meV_per_atom": 0, "magnetic_order": "none"}, "notes_on_the_results": {"notes": ["The conductivity would be 15% higher without four-phonon scattering, and 1% lower in the relaxation-time approximation.", "Our own correction for the longest sound waves, which phono3py's mesh samples poorly, gives 12% of the conductivity.", "By the fitted force constants, the lowest optical mode at Γ is 76 cm⁻¹, moving the atoms mostly perpendicular to c, with 40% of its kinetic energy on Cu, 35% on Ge, 13% on P and 12% on S; and the lowest mode of the waves that double the cell, at q = (0, 0, 3/2), is 60 cm⁻¹, moving the atoms mostly perpendicular to c, with 61% of its kinetic energy on Cu, 24% on S and 13% on Ge.", "A separate calculation of its harmonic spectrum, by frozen waves, found no imaginary mode at its own wavevectors."]}, "run_times": {"this_property": ["Drawing of randomly displaced supercells: 1 s on 4 vCPUs (AMD EPYC).", "r²SCAN single point, 134 runs: from 7 s (20 atoms, 42 k-points) to 45 s (32 atoms, 90 k-points) on 16 vCPUs (AMD EPYC), summing to 38 min.", "r²SCAN single point, 20 runs (16 atoms): from 23 s (49 k-points) to 31 s (4×4×4 k-mesh) on 4 vCPUs (AMD EPYC), summing to 9.2 min.", "phono3py and FourPhonon, phonon Boltzmann transport with three-phonon scattering and randomly sampled four-phonon processes, after a fit of force constants to given forces (4 atoms, 3,249 three-phonon q-points): 2.9 min on 16 vCPUs (AMD EPYC).", "Together these used 12 vCPU-hours."]}}